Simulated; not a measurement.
{"formula": "C22H32N2NiO10", "space_group": "P1", "property": "relaxed structure and formation energy", "method": {"name": "r²SCAN+rVV10", "program": "dft", "known_error": "On molecular and organic crystals with hydrogen in our tests, none with a Hubbard U, it put 14 formation energies 0.1 eV per atom below their measured enthalpies, and made volumes 5% too small, on average. Its competing phases and elements may have used any of our builds. Put on one zero, their energies agreed within 0.13 meV per atom in nine of ten, but about one magnetic run in fifty ended in another state."}, "notes": ["The hull is built from a list of measured and predicted phases of these elements, in the same method. Most of those were relaxed by a learned potential and then loosely by DFT, which in a few left the potential's cell as it was.", "In our tests the cohesive energies of 22 transition metals missed by 0.4 eV per atom on average, and a compound carries its elements' errors in proportion.", "The formation energy leaves out zero-point energy, which matters with so much hydrogen.", "The cohesive energy is relative to free atoms, and not to free molecules.", "An organic compound can lie far above the hull and still keep, since its bonds change only over high barriers.", "The groups are judged by their atoms' distances, and leave out bonds to metals.", "A label such as N1 counts that element's sites, in the structure's order.", "The formation energy is relative to N₂ molecules, H₂ molecules, ferromagnetic fcc Ni, graphite and O₂ molecules.", "Our list of phases has no other structure of this formula, so none was compared.", "Without a U, the gap in r²SCAN+rVV10 of a compound with moments on an open d shell can be several times too narrow.", "r²SCAN+rVV10 can choose the wrong magnetic order, or give one to a crystal that really has none."], "caution": "Some of these results are doubtful; see the notes after them.", "structure": {"cell": {"a": 7.312, "b": 7.047, "c": 11.145, "alpha": 75.88, "beta": 86.17, "gamma": 85.92}, "sites": [["N", "1a", -0.0059, -0.0057, 0], ["N", "1a", 0.2015, 0.1753, 0.2917], ["H", "1a", 0.0585, 0.4516, 0.2639], ["H", "1a", 0.059, 0.0586, 0.8059], ["H", "1a", 0.1387, 0.1066, 0.4857], ["H", "1a", 0.1792, 0.8001, 0.4018], ["H", "1a", 0.182, 0.7573, 0.9896], ["H", "1a", 0.2253, 0.577, 0.8296], ["H", "1a", 0.2619, 0.432, 0.3467], ["H", "1a", 0.2773, 0.4505, 0.1843], ["H", "1a", 0.3262, 0.7928, 0.629], ["H", "1a", 0.3552, 0.0397, 0.9133], ["H", "1a", 0.3865, 0.2669, 0.0203], ["H", "1a", 0.4179, 0.0379, 0.4086], ["H", "1a", 0.4543, 0.0778, 0.7029], ["H", "1a", 0.4864, 0.2065, 0.2739], ["H", "1a", 0.496, 0.6527, 0.4673], ["H", "1a", 0.4612, 0.7448, 0.0712], ["H", "1a", 0.5457, 0.548, 0.0397], ["H", "1a", 0.6225, 0.3612, 0.418], ["H", "1a", 0.6301, 0.78, 0.867], ["H", "1a", 0.6765, 0.6112, 0.2579], ["H", "1a", 0.7037, 0.4754, 0.8209], ["H", "1a", 0.7307, 0.9151, 0.0731], ["H", "1a", 0.7639, 0.4205, 0.2166], ["H", "1a", 0.7324, 0.0648, 0.9217], ["H", "1a", 0.8466, 1.027, 0.588], ["H", "1a", 0.8331, 0.8865, 0.298], ["H", "1a", 0.8507, 0.3064, 0.6657], ["H", "1a", 0.9481, 0.181, 0.3906], ["H", "1a", 0.9658, 0.7465, 0.927], ["H", "1a", 1.002, 0.4956, 0.4729], ["H", "1a", 0.9865, 0.2624, 0.8673], ["H", "1a", 0.9861, 0.6964, 0.0904], ["Ni", "1a", 0.1052, 0.0787, 0.1454], ["C", "1a", 0.0343, 0.7858, 1.0013], ["C", "1a", 0.0464, 0.8817, 0.4046], ["C", "1a", 0.0688, 0.1241, 0.8847], ["C", "1a", 0.0784, 0.0938, 0.4005], ["C", "1a", 0.1995, 0.3908, 0.2705], ["C", "1a", 0.2642, 0.1733, 0.8958], ["C", "1a", 0.2944, 0.5152, 0.7578], ["C", "1a", 0.3297, 0.313, 0.7782], ["C", "1a", 0.3511, 0.6351, 0.6447], ["C", "1a", 0.3913, 0.0911, 0.3103], ["C", "1a", 0.4197, 0.2338, 0.6864], ["C", "1a", 0.4426, 0.5578, 0.5524], ["C", "1a", 0.446, 0.9306, 0.2443], ["C", "1a", 0.4791, 0.3552, 0.5741], ["C", "1a", 0.7525, 0.2144, 0.0663], ["C", "1a", 0.7706, 0.7611, 0.7135], ["C", "1a", 0.7729, 0.5577, 0.7371], ["C", "1a", 0.7951, 0.0397, 0.011], ["C", "1a", 0.8538, 0.8689, 0.6038], ["C", "1a", 0.854, 0.4643, 0.649], ["C", "1a", 0.939, 0.7737, 0.5177], ["C", "1a", 0.9368, 0.5699, 0.5401], ["O", "1a", 0.2575, 0.257, 0.0016], ["O", "1a", 0.3356, 0.8906, 0.1718], ["O", "1a", 0.5171, 0.6875, 0.0051], ["O", "1a", 0.5759, 0.2674, 0.4936], ["O", "1a", 0.6022, 0.8479, 0.2636], ["O", "1a", 0.5948, 0.2973, 0.0566], ["O", "1a", 0.6902, 0.8635, 0.7927], ["O", "1a", 0.7208, 0.4744, 0.287], ["O", "1a", 0.8771, 0.2667, 0.1233], ["O", "1a", 0.9678, 0.8765, 0.2893]], "relaxed_in": "r²SCAN+rVV10", "before_relaxation": {"source": "a measured one from the Crystallography Open Database", "space_group": "P1", "cell": {"a": 7.369, "b": 7.37, "c": 11.279, "alpha": 76.02, "beta": 85.64, "gamma": 84.94}, "sites": [["N", "1a", 0, 0, 0], ["N", "1a", 0.2006, 0.1653, 0.2921], ["H", "1a", 0.0679, 0.4219, 0.267], ["H", "1a", 0.069, 0.0706, 0.8178], ["H", "1a", 0.1368, 0.0906, 0.475], ["H", "1a", 0.1669, 0.8174, 0.4021], ["H", "1a", 0.1716, 0.7778, 0.9863], ["H", "1a", 0.2315, 0.5495, 0.824], ["H", "1a", 0.2477, 0.406, 0.3409], ["H", "1a", 0.2634, 0.4242, 0.1972], ["H", "1a", 0.3232, 0.7465, 0.6396], ["H", "1a", 0.3485, 0.056, 0.9067], ["H", "1a", 0.3705, 0.2541, 0.0143], ["H", "1a", 0.4069, 0.0372, 0.3981], ["H", "1a", 0.4454, 0.1075, 0.6989], ["H", "1a", 0.4726, 0.1821, 0.2779], ["H", "1a", 0.4791, 0.626, 0.4867], ["H", "1a", 0.4874, 0.7334, 0.0619], ["H", "1a", 0.5198, 0.5678, 0.0309], ["H", "1a", 0.6361, 0.3409, 0.4394], ["H", "1a", 0.6357, 0.7867, 0.849], ["H", "1a", 0.7026, 0.5859, 0.2748], ["H", "1a", 0.723, 0.5022, 0.8031], ["H", "1a", 0.7426, 0.9398, 0.0651], ["H", "1a", 0.7437, 0.4518, 0.2007], ["H", "1a", 0.7529, 0.0706, 0.9293], ["H", "1a", 0.8476, 0.9984, 0.5892], ["H", "1a", 0.8548, 0.8842, 0.2999], ["H", "1a", 0.8615, 0.3537, 0.6548], ["H", "1a", 0.9617, 0.1581, 0.3982], ["H", "1a", 0.9801, 0.773, 0.9306], ["H", "1a", 0.9955, 0.528, 0.4776], ["H", "1a", 0.9972, 0.243, 0.8707], ["H", "1a", 0.9984, 0.7235, 0.0746], ["Ni", "1a", 0.1068, 0.0773, 0.1458], ["C", "1a", 0.0408, 0.8005, 0.9976], ["C", "1a", 0.0461, 0.8854, 0.4029], ["C", "1a", 0.0735, 0.1281, 0.8863], ["C", "1a", 0.0782, 0.0873, 0.4005], ["C", "1a", 0.1938, 0.3734, 0.2725], ["C", "1a", 0.2686, 0.1694, 0.8965], ["C", "1a", 0.2946, 0.4999, 0.7636], ["C", "1a", 0.3324, 0.3074, 0.781], ["C", "1a", 0.3481, 0.6191, 0.6525], ["C", "1a", 0.3902, 0.0855, 0.3096], ["C", "1a", 0.4217, 0.2346, 0.6882], ["C", "1a", 0.4399, 0.5463, 0.5594], ["C", "1a", 0.4443, 0.9252, 0.245], ["C", "1a", 0.4772, 0.3564, 0.5766], ["C", "1a", 0.7562, 0.2144, 0.0646], ["C", "1a", 0.7703, 0.7644, 0.7095], ["C", "1a", 0.7773, 0.5715, 0.7315], ["C", "1a", 0.8011, 0.0441, 0.011], ["C", "1a", 0.8519, 0.8696, 0.6016], ["C", "1a", 0.861, 0.4831, 0.6422], ["C", "1a", 0.9388, 0.7824, 0.5155], ["C", "1a", 0.9405, 0.5876, 0.5356], ["O", "1a", 0.2628, 0.2468, 0.003], ["O", "1a", 0.3354, 0.892, 0.1745], ["O", "1a", 0.5269, 0.685, 0.006], ["O", "1a", 0.5716, 0.2725, 0.4944], ["O", "1a", 0.5984, 0.8442, 0.266], ["O", "1a", 0.6018, 0.2986, 0.051], ["O", "1a", 0.6869, 0.861, 0.7909], ["O", "1a", 0.7086, 0.4743, 0.2851], ["O", "1a", 0.8776, 0.2607, 0.1232], ["O", "1a", 0.966, 0.8859, 0.2888]]}}, "values": {"formation_energy_eV_per_atom": -0.408, "energy_above_hull_meV_per_atom": 144, "cohesive_energy_eV_per_atom": 4.7, "band_gap_eV": 2.91, "gap_is_direct": false, "least_direct_gap_eV": 3.01, "density_g_per_cm3": 1.63, "volume_Å3_per_atom": 8.28, "magnetic_order": "ferromagnetic", "kind_of_order_is_decided_in_this_method": false, "net_moment_μB_per_formula_unit": 2.0, "covalent_groups_of_non_metals_per_formula_unit": {"C11H14NO4": 2, "H2O": 2}, "dimensions_of_bonding": 0, "is_polar": true, "nearest_neighbours_Å": {"H–O": 0.98, "H–C": 1.08, "C–O": 1.25, "C–C": 1.38, "N–C": 1.47, "Ni–O": 2.04}, "neighbours": {"N1 and N2": "3 C at 1.47 to 1.48 Å and 1 Ni at 2.09 Å", "H1, H2, H3, H4, H5, H6, H7, H8, H9, H10, H12, H13, H14, H15, H21, H22, H24, H25, H27, H28, H29, H30, H31 and H32": "1 C at 1.08 to 1.10 Å", "H11, H17, H18, H19 and H20": "1 O at 0.98 to 0.99 Å, facing 1 O at 1.63 to 1.74 Å (O–H···O 159 to 175°)", "H16, H23 and H26": "1 O at 0.98 Å, facing 1 O at 1.80 to 1.86 Å (O–H···O 156 to 169°)", "Ni": "4 O at 2.04 to 2.12 Å and 2 N at 2.09 Å [NiO₄N₂ octahedron, angles 81 to 100°]", "C1 and C5": "3 H at 1.09 to 1.10 Å and 1 N at 1.47 to 1.48 Å", "C2 and C6": "1 H at 1.10 Å, 1 O at 1.44 to 1.45 Å and 2 C at 1.51 to 1.52 Å", "C3, C4, C10 and C18": "2 H at 1.09 to 1.10 Å (106 to 108° apart), 1 N at 1.47 to 1.48 Å and 1 C at 1.51 to 1.52 Å (N–C–C 110 to 115°)", "C7, C9, C11, C12, C17, C19, C20 and C22": "1 H at 1.08 to 1.09 Å and 2 C at 1.38 to 1.40 Å (C–C–C 119 to 121°)", "C8 and C21": "3 C at 1.39 to 1.51 Å", "C13 and C15": "2 O at 1.25 to 1.27 Å (123 to 124° apart) and 1 C at 1.51 Å", "C14 and C16": "1 O at 1.35 Å and 2 C at 1.39 to 1.40 Å", "O1 and O10": "1 H at 0.98 to 0.99 Å, 1 C at 1.44 to 1.45 Å and 1 Ni at 2.09 to 2.12 Å (C–O–Ni 107 to 108°)", "O2 and O9": "1 C at 1.27 Å and 1 Ni at 2.04 to 2.06 Å (C–O–Ni 114°)", "O3 and O8": "2 H at 0.98 Å (108 to 110° apart)", "O4 and O7": "1 H at 0.99 Å and 1 C at 1.35 Å", "O5 and O6": "1 C at 1.25 Å"}, "lowest_mixture_of_other_formulas": [{"formula": "H2O", "space_group": "R-3", "share_of_atoms": 0.358, "formation_energy_eV_per_atom": -1.067, "structure_is_from": "the Materials Project"}, {"formula": "C", "share_of_atoms": 0.306}, {"formula": "NH3·H2O", "space_group": "Pbca", "share_of_atoms": 0.209, "formation_energy_eV_per_atom": -0.675}, {"formula": "CH4", "space_group": "I-43m", "share_of_atoms": 0.112, "formation_energy_eV_per_atom": -0.258, "structure_is_from": "the Materials Project"}, {"formula": "Ni", "share_of_atoms": 0.015}], "energy_above_that_mixture_meV_per_atom": 144}, "measured": ["Measured at 293 K: a = 7.369 Å, b = 7.370 Å, c = 11.279 Å, α = 76.02°, β = 85.64° and γ = 84.94° (Dalton Transactions, 2007; COD 7005764). The relaxed volume is 6.2% smaller. In the measured cell, the relaxed fractional coordinates put every atom but H within 0.16 Å of its measured place, and every H within 0.36 Å. A measured place of H is often rough, above all where it was found with X-rays, which hardly see H and put it too near the atom that it is bonded to."], "notes_on_the_results": {"notes": ["DFT reaches this structure both by itself and after a learned potential has taken the relaxation's first steps. No distortion of lower symmetry was looked for, except any that an order of spins or orbitals brings, so the crystal may be unstable against one.", "Another state ties with parallel spins, which are shown by convention.", "Its volume ends 6% smaller than in the measured structure from which it began. The calculation leaves out thermal and zero-point expansion.", "The strongest bonds, judged by their lengths, form separate NiC₂₂O₈N₂H₂₈ and H₂O groups, and the shortest contact between those is H–O at 1.63 Å. Between atoms other than H it is O–O at 2.61 Å.", "The magnetic order is undecided, since the lowest states are too close to rank with confidence. The spins lie 7.0 Å or more apart and hardly couple, so they would be paramagnetic at all but the lowest temperatures.", "The gap depends on the order: in r²SCAN+rVV10 and on the same k-points, another state, with opposed spins and no net moment, has a gap that is 0.06 eV wider.", "The band gap runs from the top of the valence bands at the zone-boundary point k = (0.5, 0.5, 0) in the majority spin to the bottom of the conduction bands at the zone-boundary point k = (0.5, 0, 0) in the other. The least direct gap within one spin lies at the zone-boundary point k = (0.5, 0, 0). Here k is in the reciprocal axes of the conventional cell."]}, "run_times": {"relaxation_and_ground_state": ["The learned potential PET-OMat, first guess at the structure, which DFT may not use (67 atoms): 58 s on 4 vCPUs (AMD EPYC).", "r²SCAN+rVV10 single point, 19 runs: from 12 s (67 atoms, 18 k-points, spin-polarised, light settings) to 2.8 min (67 atoms, 90 k-points, spin-polarised) on 16 vCPUs, summing to 11 min.", "r²SCAN+rVV10 relaxation, 6 runs (spin-polarised): from 46 s (67 atoms, 12 k-points, 11 steps) to 3.0 min (67 atoms, 90 k-points, 2 steps) on 16 vCPUs, summing to 11 min.", "r²SCAN+rVV10 single point with band energies, 2 runs (67 atoms, 90 k-points, spin-polarised): 80 s (bands at 45 k-points) and 3.9 min (bands at 106 k-points) on 16 vCPUs.", "Together these used 7.4 vCPU-hours."]}}